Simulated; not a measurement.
{"formula": "VMn3Ga2C2", "space_group": "P3m1", "property": "electric field gradients and quadrupole couplings", "method": {"name": "r²SCAN", "program": "dft", "known_error": "In our tests on 74 crystals, none a known magnet or with a U, 83 quadrupole couplings lay typically 10% from the measured ones, but small ones can be far off, and in four salts with nearly degenerate d orbitals Fe's Mössbauer splittings were mostly 1.6 to 3 times too large."}, "notes": ["The gradients are for atoms at rest. Vzz is the tensor's principal value of largest size. A coupling is the size of eQVzz/h, for the isotope's tabulated quadrupole moment Q (Stone, IAEA, INDC(NDS)-0833, 2021). A site's number counts its element's sites in the structure's order.", "The gradients are those of the magnetic state, whose order, uneven filling of the orbitals or slight distortion can give a site a gradient or an asymmetry that the structure's symmetry forbids. Where it makes a site's atoms differ, the largest is given. An NQR line leaves out the hyperfine field of that order, which would split it.", "The remaining notes are on the crystal's structure and ground state.", "r²SCAN can give a metal moments that are too large, or that the real one lacks, and can choose the wrong order."], "caution": "The crystal's structure or ground state is in some doubt; see the notes after the results.", "structure": {"cell": {"a": 2.91, "c": 12.57}, "sites": [["V", "1a", 0, 0, 0], ["Mn", "1a", 0, 0, 0.3311], ["Mn", "1b", "1/3", "2/3", 0.4995], ["Mn", "1b", "1/3", "2/3", 0.827], ["Ga", "1a", 0, 0, 0.6636], ["Ga", "1b", "1/3", "2/3", 0.1658], ["C", "1c", "2/3", "1/3", 0.4154], ["C", "1c", "2/3", "1/3", 0.9133]], "relaxed_in": "r²SCAN", "starting_structure": "a calculated one from the Open Quantum Materials Database"}, "values": {"sites": {"V": {"Vzz_1e21_V_per_m2": 0.85, "asymmetry": 0.0, "isotope": "51V", "quadrupole_coupling_size_MHz": 1.07, "highest_NQR_line_MHz": 0.229}, "Mn1": {"Vzz_1e21_V_per_m2": -0.31, "asymmetry": 0.0, "isotope": "55Mn", "quadrupole_coupling_size_MHz": 2.49, "highest_NQR_line_MHz": 0.748}, "Mn2": {"Vzz_1e21_V_per_m2": -0.81, "asymmetry": 0.0, "isotope": "55Mn", "quadrupole_coupling_size_MHz": 6.5, "highest_NQR_line_MHz": 1.95}, "Mn3": {"Vzz_1e21_V_per_m2": -0.2, "asymmetry": 0.0, "isotope": "55Mn", "quadrupole_coupling_size_MHz": 1.56, "highest_NQR_line_MHz": 0.468}, "Ga1": {"Vzz_1e21_V_per_m2": -10.0, "asymmetry": 0.0, "Vzz_axis": "along c", "isotope": "69Ga", "quadrupole_coupling_size_MHz": 41.3, "highest_NQR_line_MHz": 20.7}, "Ga2": {"Vzz_1e21_V_per_m2": -11.1, "asymmetry": 0.0, "Vzz_axis": "along c", "isotope": "69Ga", "quadrupole_coupling_size_MHz": 46.0, "highest_NQR_line_MHz": 23.0}, "C1": {"Vzz_1e21_V_per_m2": 0.43, "asymmetry": 0.0}, "C2": {"Vzz_1e21_V_per_m2": 0.55, "asymmetry": 0.0}}}, "ground_state": {"method": "r²SCAN", "program": "dft", "energy_above_hull_meV_per_atom": 26, "magnetic_order": "antiferromagnetic", "kind_of_order_is_decided_in_this_method": false}, "notes_on_the_results": {"notes": ["By Löwdin's projections, Ga1's p orbital along the axis of Vzz holds 1.02 electrons, and the two across it 0.70 each on average; Ga2's p orbital along the axis of Vzz holds 1.02 electrons, and the two across it 0.69 each on average. These counts move charge from anions to cations, so they compare only between sites with like neighbours, and to about 0.03 electron. In our tests such counts followed large changes of a gradient, but not always those of about 10%.", "At V, Mn1, Mn2, Mn3, C1 and C2, a coarser mesh of k-points may change the gradient by up to a quarter, or by 0.04 × 10²¹ V/m² where it is small.", "The remaining notes are on the crystal's structure and ground state.", "The magnetic order is undecided, since the lowest states are too close to rank with confidence."]}, "run_times": {"this_property": ["r²SCAN single point with electric field gradients, 2 runs (16 atoms, spin-polarised): 48 s (578 k-points) and 2.1 min (1,152 k-points) on 16 vCPUs (AMD EPYC).", "r²SCAN single point (16 atoms, 578 k-points, spin-polarised): 61 s on 16 vCPUs (AMD EPYC).", "Together these used 63 vCPU-minutes."]}}